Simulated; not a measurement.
{"what": "The least recoil energy that knocks SiF₂ off a surface, as in sputtering and in the ion step of plasma atomic layer etching", "surface": "bare Si(100), with buckled dimers (p(2×2)), then modified (added F: 10 in the cell, or 8.5 per nm²)", "kick": "It's given to the group SiF₂, led by its Si, along the outward normal. All its atoms get the same velocity, whereas a real collision usually hits one. Of a recoil of the Si alone, only 43% would be the motion of the group as a whole, so its threshold could be quite different.", "series": "Other records change the material, its ending, the modifier, its coverage, the kicked atoms or the angle.", "method": "Born–Oppenheimer molecular dynamics in plane-wave PAW DFT, with r²SCAN in VASP, a cutoff of 400 eV and no dipole correction. It has a shifted 2×2 mesh, Gaussian smearing of 0.08 eV, whose free energy it follows, and the PAW files F, H and Si.", "search": "The kicked atoms are given one common velocity, and the rest start still, at 0 K. Velocity Verlet moves them on VASP's forces, with no thermostat and a time step that keeps each move under about 0.1 Å. As bonds stretch, the electrons are solved again from spin-polarised starts, and a lower state is taken. A trial near the threshold then goes back to about where that state became the lower. The energy that it still gains is added to the outward motion of the kicked atoms and their ligands. A trial ends once the leading atom has turned back, or has come clear, with whatever it carries, by 2.5 Å more than the covalent radii's sum and at least 4 Å, or by 0.8 Å less once it's over the whole slab and pulled by under 0.2 eV/Å. One that does neither in 1.6 ps or 700 steps, or that nears the slab's next image, counts as not leaving. One that is clear counts as leaving if it has energy to spare. That is its kinetic energy along the normal, less the binding that remains and the numerical drift of the total energy, of which a hot molecule, or one with atoms that weren't kicked, is charged only its rise's share. The binding comes from the slab and the fragment calculated apart, each neutral and as it stands. Kicks are tried until one that takes it off and one that doesn't lie within 6%. That assumes that a stronger kick never does less, which can fail where the atom runs into others or can take them with it. Where that seemed likely, a weaker kick was tried too.", "limits": "This is one site and one direction, and counts only the first flight. What leaves is taken to be neutral, and the electrons stay in their lowest state that was found. Their total spin is free to change, which a real flight may be too quick for, and would then cost more. There are no vibrations, which would spread the threshold, and no spin–orbit coupling, which would lower it for a heavy open-shell atom. It isn't the ion energy at which sputtering begins, since an ion passes on only part of its energy, and that has to be turned outwards.", "check_against_measurements": "Three thresholds in r²SCAN were checked against electron-beam damage. A threshold's largest part is the energy to free an atom, which was checked by 24 elements' cohesive energies, without zero-point or spin–orbit terms. In r²SCAN those are a mean of 0.36 eV (6%) off, and the differences between elements 0.51 eV (25%), of which 94% have the right sign. The three thresholds meet the marks that were set beforehand, but those differences miss theirs, of 20%, so a comparison between elemental solids is rough. Si's own cohesive energy is 4.67 eV, 0.2% over its sublimation enthalpy at 298 K (CODATA, 1989). Its bonds to other elements weren't checked.", "slab": "F₁₀H₁₆Si₅₆, over 118 Å². The slab was cut from the bulk crystal, with 7 atomic layers and an H-capped back. The lowest 2 layers and their H are held. Of the surface before its modification: The p(2×2) buckling stands in for the real face's closely related c(4×2). The modified layer is the lowest, in r²SCAN+rVV10 in our DFT code, of those that learned potentials proposed after 7,767 trial structures. A plasma leaves a layer that is less ordered, and often thicker. Its lattice is r²SCAN+rVV10's, from our DFT code. Its free atoms were relaxed in r²SCAN in VASP, to a largest force of 0.04 eV/Å.", "threshold_in_r²SCAN": {"eV": 4.99, "between_eV": [4.853, 5.12], "found": "as the middle of those two kicks, to within 2.7%", "the_Si_leaves_just_above_it_as": "SiF₂", "ratio_to_the_frozen_removal_energy": 1.45}, "the_kicked_atoms": {"about": "In r²SCAN, before the kick. Bonds are judged by distance, up to 1.25 times the covalent radii's sum, but none is counted between a compound's cations, and only one for an H on a non-metal. Bader's charges scatter by about 0.1 e between like atoms, and divide a bond between the host's own atoms unreliably.", "kicked_mass_Da": 66.1, "depth_of_the_Si_under_the_highest_atom_Å": 1.49, "bonds_to_the_rest_Å": {"Si–Si": [2.34, 2.35]}, "bonds_within_the_group_Å": {"Si–F": [1.59, 1.61]}, "Bader_charges_e": {"the_kicked_Si": 1.54, "the_whole_group": -0.15, "mean_of_the_atoms_that_hold_it": {"Si": 0.01}}, "the_slab's_gap_on_these_k_points_eV": 1.46}, "frozen_removal_energy": {"about": "The energy to take the kicked atoms far away with every atom frozen, theirs and the slab's, as single points on the r²SCAN structure. The slab and the free atoms are each neutral, and each the lowest that a few starting spins led to. The other methods start from r²SCAN's electronic states, and only rVV10 has long-range dispersion. Nothing relaxes, so it's more than a desorption energy.", "eV": {"r²SCAN": 3.44, "r²SCAN+rVV10": 3.69, "PBEsol": 3.24, "RPBE": 2.55, "HSE06": 3.33}, "the_methods": "agree that it costs energy", "spread_eV": 1.13, "spread_%_of_r²SCAN's": 32.9, "moments_in_r²SCAN_μB": {"free SiF₂": 0, "the slab that is left": 0.0}}, "trials_in_r²SCAN": [{"kick_eV": 4.853, "outcome": "the Si turned back", "after_fs": 114, "steps_calculated": 39, "highest_rise_of_the_group's_centre_Å": 1.79, "gained_by_changes_of_spin_state_eV": 0.01, "drift_of_the_total_energy_%_of_the_kick": 1.6}, {"kick_eV": 5.12, "outcome": "SiF₂ leaves", "after_fs": 616, "steps_calculated": 199, "highest_rise_of_the_group's_centre_Å": 3.99, "binding_that_remains_eV": 0.02, "spare_eV": 0.08, "gained_by_changes_of_spin_state_eV": 0.03, "drift_of_the_total_energy_%_of_the_kick": 5.4}], "the_slowest_flight_that_left": {"about": "In r²SCAN, after the kick of 5.12 eV. The rise, the kinetic energy and the pull are along the normal, for the centre of mass of the kicked atoms with any ligands that hung on them, less any that have broken away. Their moment is that within the PAW spheres, which hold only part of it.", "columns": ["fs", "rise_Å", "kinetic_energy_eV", "the_cell's_potential_energy_eV", "pull_back_eV_per_Å", "moment_μB"], "rows": [[14.58, 0.55, 4.23, 0.83, 2.78, 0.0], [29.42, 1.02, 2.76, 1.98, 3.25, 0.0], [50.17, 1.5, 1.18, 3.35, 3.18, 0.0], [262.66, 2.0, 0.02, 4.01, -0.22, 0.0], [377.07, 2.52, 0.11, 4.05, 0.02, 0.0], [465.34, 3.02, 0.11, 3.99, -0.04, 0.0], [543.79, 3.5, 0.15, 4.62, -0.04, 0.0]], "hardest_pull_eV_per_Å": 3.36, "at_a_rise_of_Å": 1.16, "as_SiF₂_comes_clear": {"angle_from_the_normal_deg": 12, "kinetic_energy_of_its_sideways_motion_eV": 0.01, "kinetic_energy_of_its_rotation_and_vibration_eV": 0.05, "kinetic_energy_of_the_slab_eV": 1.3, "largest_move_of_an_atom_of_the_slab_Å": 0.48}}, "tests_of_the_method": {"The frozen removal energy in r²SCAN on a Γ-centred 3×3 mesh": {"eV": 3.44, "difference_eV": 0.0, "difference_%": -0.1}}, "structure": {"about": "In Å, with atoms counted from 0.", "cell": [[10.872, 0.0, 0.0], [0.0, 10.872, 0.0], [0.0, 0.0, 24.5]], "symbols": ["Si", "Si", "Si", "Si", "Si", "Si", "Si", "Si", "Si", "Si", "Si", "Si", "Si", "Si", "Si", "Si", "H", "H", "H", "H", "H", "H", "H", "H", "H", "H", "H", "H", "H", "H", "H", "H", "Si", "Si", "Si", "Si", "Si", "Si", "Si", "Si", "Si", "Si", "Si", "Si", "Si", "Si", "Si", "Si", "Si", "Si", "Si", "Si", "Si", "Si", "Si", "Si", "Si", "Si", "Si", "Si", "Si", "Si", "Si", "Si", "Si", "Si", "Si", "Si", "Si", "Si", "Si", "Si", "F", "F", "F", "F", "F", "F", "F", "F", "F", "F"], "positions": [[5.436, 5.436, 2.928], [8.154, 8.154, 2.928], [5.436, 0.0, 2.928], [8.154, 2.718, 2.928], [0.0, 5.436, 2.928], [2.718, 8.154, 2.928], [0.0, 0.0, 2.928], [2.718, 2.718, 2.928], [9.513, 6.795, 4.287], [1.359, 9.513, 4.287], [9.513, 1.359, 4.287], [1.359, 4.077, 4.287], [4.077, 6.795, 4.287], [6.795, 9.513, 4.287], [4.077, 1.359, 4.287], [6.795, 4.077, 4.287], [4.622, 4.638, 2.007], [6.25, 6.233, 2.007], [7.356, 7.339, 2.007], [8.951, 8.968, 2.007], [4.644, 10.056, 2.0], [6.227, 0.815, 2.0], [7.338, 1.927, 2.0], [8.969, 3.509, 2.0], [0.791, 6.251, 2.0], [10.08, 4.62, 2.0], [3.533, 8.945, 2.0], [1.903, 7.362, 2.0], [0.814, 0.798, 2.007], [10.057, 10.074, 2.007], [1.92, 1.904, 2.007], [3.515, 3.532, 2.007], [8.156, 5.425, 5.641], [0.02, 8.134, 5.646], [8.137, 0.016, 5.646], [10.864, 2.734, 5.641], [2.697, 5.456, 5.644], [5.42, 8.161, 5.641], [2.729, 10.868, 5.641], [5.46, 2.693, 5.644], [1.36, 6.795, 7.074], [4.075, 9.514, 7.031], [1.374, 1.377, 6.961], [4.079, 4.076, 6.927], [6.777, 6.781, 6.961], [9.514, 9.512, 6.939], [6.798, 1.357, 7.074], [9.511, 4.079, 7.031], [-0.028, 5.426, 8.436], [2.728, 8.18, 8.438], [0.006, 0.007, 8.265], [2.748, 2.748, 8.296], [5.406, 5.407, 8.296], [8.148, 8.149, 8.266], [5.426, 10.845, 8.437], [8.181, 2.728, 8.437], [4.142, 6.783, 9.721], [6.853, 9.462, 9.73], [4.012, 1.372, 9.721], [6.783, 4.142, 9.719], [9.461, 6.854, 9.729], [1.301, 9.565, 9.729], [9.564, 1.301, 9.729], [1.37, 4.012, 9.72], [2.584, 5.569, 10.985], [5.951, 7.666, 10.945], [2.203, 0.488, 10.946], [5.567, 2.588, 10.984], [7.666, 5.951, 10.945], [10.36, 8.666, 10.923], [8.665, 10.361, 10.923], [0.488, 2.203, 10.945], [2.611, 0.102, 12.453], [10.65, 8.381, 12.476], [1.493, 6.658, 11.446], [6.655, 12.369, 11.45], [8.379, 10.652, 12.476], [4.989, 3.174, 12.343], [3.163, 4.993, 12.348], [0.102, 2.612, 12.452], [5.547, 8.051, 12.453], [8.051, 5.546, 12.453]], "held_atoms": [0, 1, 2, 3, 4, 5, 6, 7, 8, 9, 10, 11, 12, 13, 14, 15, 16, 17, 18, 19, 20, 21, 22, 23, 24, 25, 26, 27, 28, 29, 30, 31], "kicked_atoms": [64, 74, 78], "direction_of_the_kick": [0, 0, 1], "moves_of_over_0.2_Å_by_the_end_of_the_trial_at_5.12_eV": {"Si 51": [0.02, 0.12, 0.18], "Si 53": [-0.16, 0.06, -0.11], "Si 56": [-0.4, -0.24, 0.14], "Si 60": [-0.15, 0.1, -0.12], "Si 63": [0.2, 0.39, 0.14], "Si 64": [-1.11, 1.67, 4.08], "Si 65": [-0.26, -0.03, 0.02], "Si 66": [-0.15, 0.14, 0.12], "Si 67": [-0.1, 0.11, 0.15], "Si 71": [0.0, 0.26, 0.05], "F 72": [-0.13, 0.17, 0.13], "F 73": [-0.19, -0.16, -0.05], "F 74": [-1.13, 0.29, 4.76], "F 75": [-0.14, 0.17, 0.34], "F 76": [-0.17, 0.24, 0.07], "F 77": [-0.27, 0.23, 0.02], "F 78": [-0.61, 1.1, 3.08], "F 79": [-0.14, 0.18, 0.05]}}, "run_times": ["r²SCAN relaxation in VASP (82 atoms): 558 s on 32 vCPUs (AMD EPYC).", "single point in VASP (r²SCAN), 5 runs (79 to 82 atoms): 59 to 565 s each on 32 vCPUs (AMD EPYC).", "single points of a free atom or molecule in VASP, in several spin states (r²SCAN), 2 runs (3 atoms): 41 to 136 s each on 16 vCPUs (AMD EPYC).", "a leg of a r²SCAN trajectory in VASP, 5 runs (82 atoms): 2,342 to 4,572 s each on 32 vCPUs (AMD EPYC).", "single points in VASP (r²SCAN, r²SCAN+rVV10, PBEsol, RPBE), 2 runs (79 to 82 atoms): 169 to 777 s each on 32 vCPUs (Intel Xeon).", "single points of a free atom or molecule in VASP, in several spin states (r²SCAN, r²SCAN+rVV10, PBEsol, RPBE) (3 atoms): 84 s on 16 vCPUs (Intel Xeon).", "r²SCAN single point in VASP, with Bader's charges by critic2 (82 atoms): 111 s on 32 vCPUs (AMD EPYC).", "single points in VASP (r²SCAN, HSE06), 2 runs (79 to 82 atoms): 688 to 2,791 s each on 32 vCPUs (AMD EPYC, Intel Xeon).", "single points of a free atom or molecule in VASP, in several spin states (r²SCAN, HSE06) (3 atoms): 78 s on 16 vCPUs (AMD EPYC)."]}